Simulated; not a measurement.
{"formula": "Y3Mg3PtGa2", "space_group": "P-62m", "property": "plasma frequency and Fermi velocity", "method": {"name": "r²SCAN", "program": "The DFT code and BoltzTraP2 26.3.1", "known_error": "In our tests on 28 metals, its plasma frequencies missed the measured ones by 13% in the median and were mostly too high, most of all in the magnets Fe and FeSn, at 1.7 and 2.6 times the measured."}, "notes": ["BoltzTraP2 interpolated the bands from 96 irreducible k-points. The sums over the Fermi surface are at 300 K, without spin–orbit coupling. The plasma frequency is Drude's, unscreened. All electrons are taken to have one mean free path λ, which isn't calculated. Correlations that make electrons heavier are left out."], "structure": {"cell": {"a": 7.302, "c": 4.31}, "sites": [["Y", "3f", 0.4115, 0, 0], ["Mg", "3g", 0.7613, 0, 0.5], ["Pt", "1a", 0, 0, 0], ["Ga", "2d", "1/3", "2/3", 0.5]], "relaxed_in": "r²SCAN", "starting_structure": "a calculated one from the Open Quantum Materials Database"}, "values": {"plasma_frequency_eV": 3.3, "rms_fermi_velocity_1e5_m_per_s": 4.08, "resistivity_times_mean_free_path_1e-16_ohm_m2": 20.3, "lowest_plasma_frequency_eV": 2.47, "highest_plasma_frequency_eV": 4.53, "resistivity_times_mean_free_path_along_best_axis_1e-16_ohm_m2": 11.2, "resistivity_times_mean_free_path_along_worst_axis_1e-16_ohm_m2": 34.2}, "ground_state": {"method": "r²SCAN", "program": "dft", "energy_above_hull_meV_per_atom": 0, "magnetic_order": "none"}, "notes_on_the_results": {"notes": ["The plasma frequency is 2.47 eV in the ab plane and 4.53 along c, with a root mean square of 3.30. On their own k-mesh, these sums have 0.55 states per eV and atom at the Fermi level.", "The resistivity times λ is 34.2 × 10⁻¹⁶ Ω m² in the ab plane and 11.2 along c, with a harmonic mean of 20.3."]}, "run_times": {"this_property": ["r²SCAN single point with band energies, 2 runs (9 atoms, 324 k-points): 23 s (bands at 48 k-points) and 31 s (bands at 96 k-points) on 4 vCPUs (AMD EPYC).", "r²SCAN single point with band energies (9 atoms, 324 k-points, bands at 320 k-points): 13 s on 16 vCPUs (AMD EPYC).", "BoltzTraP2, band interpolation and Boltzmann transport, 2 runs (9 atoms, 6 bands): 5 s (48 irreducible k-points) and 5 s (96 irreducible k-points) on 4 vCPUs (AMD EPYC).", "Together these used 7.7 vCPU-minutes."]}}